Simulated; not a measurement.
{"formula": "Ag2SnSb", "space_group": "C2/m", "property": "plasma frequency and Fermi velocity", "method": {"name": "r²SCAN", "program": "The DFT code and BoltzTraP2 26.3.1", "known_error": "In our tests on 28 metals, its plasma frequencies missed the measured ones by 13% in the median and were mostly too high, most of all in the magnets Fe and FeSn, at 1.7 and 2.6 times the measured."}, "notes": ["BoltzTraP2 interpolated the bands from 1639 irreducible k-points. The sums over the Fermi surface are at 300 K, without spin–orbit coupling. The plasma frequency is Drude's, unscreened. All electrons are taken to have one mean free path λ, which isn't calculated. Correlations that make electrons heavier are left out."], "values": {"plasma_frequency_eV": 5.82, "rms_fermi_velocity_1e5_m_per_s": 9.87, "resistivity_times_mean_free_path_1e-16_ohm_m2": 15.1, "lowest_plasma_frequency_eV": 4.69, "highest_plasma_frequency_eV": 7.04, "resistivity_times_mean_free_path_along_best_axis_1e-16_ohm_m2": 10.6, "resistivity_times_mean_free_path_along_worst_axis_1e-16_ohm_m2": 22.8}, "structure": {"cell": {"a": 17.719, "b": 3.52, "c": 5.922, "beta": 98.48}, "sites": [["Ag", "4i", 0.0102, 0, 0.2534], ["Ag", "4i", 0.2549, 0, 0.6925], ["Sn", "4i", 0.3861, 0, 0.4419], ["Sb", "4i", 0.1397, 0, 0.0094]], "relaxed_in": "r²SCAN", "starting_structure": "a calculated one from the Alexandria database"}, "ground_state": {"method": "r²SCAN", "program": "dft", "energy_above_hull_meV_per_atom": 155, "magnetic_order": "none"}, "notes_on_the_results": {"notes": ["The plasma frequency is 7.04 eV along b, 5.48 at 12° from the normal to the ab plane and 4.69 at 12° from a, with a root mean square of 5.82. On their own k-mesh, these sums have 0.30 states per eV and atom at the Fermi level.", "The resistivity times λ is 10.6 × 10⁻¹⁶ Ω m² along b, 16.8 at 9° from the normal to the ab plane and 22.8 at 9° from a, with a harmonic mean of 15.1.", "The remaining notes are on the crystal's structure and ground state.", "The crystal's relaxation began in space group P-1 with 8 atoms in the primitive cell, and ended within 0.03 Å of the higher symmetry of space group C2/m."]}, "run_times": {"this_property": ["r²SCAN single point with band energies, 6 runs (8 atoms, 264 k-points): from 9 s (bands at 320 k-points) to 48 s (bands at 644 k-points) on 16 vCPUs, summing to 2.2 min.", "BoltzTraP2, band interpolation and Boltzmann transport, 3 runs (8 atoms, 7 bands): from 17 s (221 irreducible k-points) to 24 s (644 irreducible k-points) on 4 vCPUs (Intel Xeon), summing to 64 s.", "Together these used 39 vCPU-minutes."]}}